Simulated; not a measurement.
{"formula": "Cs4AgAuBr2", "space_group": "I4/mmm", "property": "band gap", "method": {"name": "HSE06, without phonons or spin–orbit coupling, but for the values that name the coupling", "program": "dft", "known_error": "In our tests on 80 compounds of Cu or Ag, HSE06 missed the measured gap by 0.35 eV on average, and was usually too narrow."}, "notes": ["The change that spin–orbit coupling makes to the gap is from HSE06 made self-consistent with it.", "Coordinates of k are in the reciprocal axes of the conventional cell."], "structure": {"cell": {"a": 7.244, "c": 14.488}, "sites": [["Cs", "4c", 0, 0.5, 0], ["Cs", "4e", 0, 0, 0.2555], ["Ag", "2a", 0, 0, 0], ["Au", "2b", 0, 0, 0.5], ["Br", "4d", 0, 0.5, 0.25]], "relaxed_in": "r²SCAN+rVV10", "starting_structure": "a calculated one from the Alexandria database"}, "values": {"band_gap_eV": 1.86, "gap_type": "direct", "valence_top_at": "zone-boundary point k = (0.5, 0.5, 0)", "conduction_bottom_at": "zone-boundary point k = (0.5, 0.5, 0)", "least_direct_gap_eV": 1.86, "band_gap_with_spin_orbit_eV": 1.77, "least_direct_gap_with_spin_orbit_eV": 1.77}, "ground_state": {"method": "r²SCAN+rVV10", "program": "dft", "energy_above_hull_meV_per_atom": 115, "band_gap_eV": 1.62, "band_gap_with_spin_orbit_eV": 1.52, "magnetic_order": "none"}, "notes_on_the_results": {"notes": ["The remaining notes are on the crystal's structure and ground state.", "The crystal's relaxation began in space group Fmmm with 8 atoms in the primitive cell, and ended within 0.03 Å of the higher symmetry of space group I4/mmm."]}, "run_times": {"this_property": ["HSE06 single point with band energies (8 atoms, 32 k-points, bands at 1 k-point): 11 s on 16 vCPUs (AMD EPYC).", "HSE06 single point (8 atoms, 16 k-points): 6 s on 16 vCPUs (AMD EPYC).", "HSE06+SOC single point (8 atoms, 16 k-points): 30 s on 16 vCPUs (AMD EPYC).", "Together these used 13 vCPU-minutes."]}}